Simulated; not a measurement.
{"formula": "Fe6GaAl", "space_group": "Cmmm", "property": "Bader charges", "method": {"name": "r²SCAN, with Bader's analysis of the density", "program": "our DFT code", "known_error": "In our tests on over 100 crystals, our DFT code's and VASP's mean charges of an element differed by 0.01 e in the median, and by about 0.3 e at most, in perchlorates, where our DFT code's match a calculation with all the electrons."}, "notes": ["Sites are numbered by element in the order of the structure's list, and are given only where an element's atoms differ by 0.05 e or more.", "A Bader charge is not an oxidation state: in a salt it's usually smaller, and in an alloy it also counts how the atoms share the space.", "Our own script averages the atoms' charges, and gives any maximum of the density on a bond between two like atoms of a non-metal or metalloid to those atoms.", "Electrons between the atoms, as in an electride, count as an atom's unless the density has a maximum there.", "The remaining notes are on the crystal's structure and ground state.", "r²SCAN puts the magnetic metals Cr, Fe and Co too low in energy beside many of their compounds, so one that has been made can seem unstable, most of all where that element is among its competing phases.", "r²SCAN can give a metal moments that are too large, or that the real one lacks, and can choose the wrong order."], "structure": {"cell": {"a": 7.287, "b": 10.298, "c": 10.297}, "sites": [["Fe", "2a", 0, 0, 0], ["Fe", "2b", 0.5, 0, 0], ["Fe", "2c", 0.5, 0, 0.5], ["Fe", "2d", 0, 0, 0.5], ["Fe", "8n", 0, 0.2503, 0.2499], ["Fe", "16r", 0.2498, 0.1252, 0.375], ["Fe", "16r", 0.2499, 0.3753, 0.125], ["Ga", "4i", 0, 0.2503, 0], ["Ga", "4k", 0, 0, 0.2502], ["Al", "4j", 0, 0.2508, 0.5], ["Al", "4l", 0, 0.5, 0.2506]], "relaxed_in": "r²SCAN", "starting_structure": "a calculated one from the Alexandria database"}, "values": {"mean_charges_e": {"Fe": -0.22, "Ga": -0.09, "Al": 1.39}, "charges_of_unlike_sites_e": {"Fe1": 0.03, "Fe2": -0.2, "Fe3": -0.47, "Fe4": -0.22, "Fe5": -0.22, "Fe6": -0.34, "Fe7": -0.1}, "mean_basin_volumes_Å3": {"Fe": 12.7, "Ga": 13.0, "Al": 7.5}}, "ground_state": {"method": "r²SCAN", "program": "our DFT code", "energy_above_hull_meV_per_atom": 7, "magnetic_order": "ferromagnetic"}, "run_times": {"this_property": ["Our DFT code, r²SCAN single point with Bader charges (32 atoms, 256 k-points, spin-polarised): 3.1 min on 16 vCPUs (Intel Xeon)."]}}